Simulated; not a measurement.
{"series": "HF splitting across Si–N in amorphous films", "what_changes": "the film", "about": "These values are gathered from the members' own records, and the series may have further members that aren't given here. A pair of members is compared in the methods that have both. The methods disagree on it if two put it in opposite orders, each by more than any stated margin, and it's otherwise too close to tell if one is within that margin. Signs are counted likewise. A percentage is null where the mean size is within the margin. Agreement between methods doesn't show that they're right.", "quantities": [{"quantity": "the lowest top over the free gas, in eV", "methods_and_checks": ["Plane-wave PAW DFT in VASP 6.6.1, at Γ, in periodic amorphous cells with no surface, which a learned potential quenched or annealed and DFT relaxed. The learned potential PET-MAD searched the bonds, and r²SCAN+rVV10 repeated a few. The other methods are single points at its structures. A molecule H–Y splits across a bond M–X, to give M–Y and X–H. It reacts, with no second one to help it, and energies have no zero-point term. A top is a path's highest saddle, and its barrier counts from the lowest minimum found before it, inside the film. A lowest value is among the few bonds that DFT repeated, and a typical one is a mean over about three near the potential's median. Energies over the free gas include the strain of making room in a cell of fixed volume, which a surface would spare, and which can outweigh the bonds' own energies in a dense film or for a large molecule. At a metal, Y usually ends among several cations, of which M is only one and needn't be the nearest, so a film's different bonds can give much the same products. In a silicate X may have no second Si, so that the reaction there cuts no bridge between two Si. These reactions missed our thin check against measurements: the lowest energies of reaction were about 1.1 eV (530%) too low, the measured ones lay between our lowest and typical ones, and one of three orders was wrong. In small molecules all four functionals put such tops about 0.2 eV (15%) under CCSD(T)'s, so their agreement doesn't bound the error. A typical value is also unsure by about 0.2 eV (11 to 27%), from the choice of bonds. In films with a metal, a harder search moved values by up to 0.4 eV (about half their size), and a large molecule's typical ones by far more."], "members": [{"member": "amorphous Hf₂Si₂O₅N₂", "note": "Of the 5 bonds studied, the molecule splits at another bond first at 3 and falls apart with no barrier once it's put there at 1. The lowest start with no barrier lies about 0.2 eV under the free gas, in r²SCAN+rVV10. By the potential, the molecule splits at another bond first at 4 of 24 random bonds, so it may have easier ways to react."}, {"member": "amorphous SiBCN with 8% H", "note": "Of the 6 bonds studied, the molecule falls apart with no barrier once it's put there at 1. The lowest start with no barrier lies about 1.9 eV over the free gas, in r²SCAN+rVV10. M and X stay bonded.", "r²SCAN+rVV10": -0.74, "r²SCAN": -0.59, "rev-vdW-DF2": -0.68, "PBE0-D3(BJ)": -0.61}, {"member": "amorphous SiOCN with 11% H", "note": "Of the 6 bonds studied, the molecule splits at another bond first at 1.", "r²SCAN+rVV10": -0.15, "r²SCAN": 0.01, "rev-vdW-DF2": -0.09, "PBE0-D3(BJ)": 0.02}, {"member": "amorphous Si₂N₂O", "note": "Of the 7 bonds studied, the molecule splits at another bond first at 2. By the potential, the molecule splits at another bond first at 8 of 24 random bonds, so it may have easier ways to react. M and X stay bonded.", "r²SCAN+rVV10": -0.05, "r²SCAN": 0.14, "rev-vdW-DF2": 0.09, "PBE0-D3(BJ)": 0.1}, {"member": "amorphous Si₃N₄", "note": "Of the 7 bonds studied, the molecule splits at another bond first at 5. By the potential, the molecule splits at another bond first at 12 of 24 random bonds, so it may have easier ways to react. M and X stay bonded.", "r²SCAN+rVV10": -0.34, "r²SCAN": -0.13, "rev-vdW-DF2": -0.23, "PBE0-D3(BJ)": -0.21}, {"member": "amorphous Si₄O₅N₂", "note": "M and X stay bonded.", "r²SCAN+rVV10": -0.33, "r²SCAN": -0.18, "rev-vdW-DF2": -0.24, "PBE0-D3(BJ)": -0.18}, {"member": "hydrogenated amorphous silicon carbonitride (SiCN:H) with 21% H", "r²SCAN+rVV10": -0.27, "r²SCAN": -0.1, "rev-vdW-DF2": -0.19, "PBE0-D3(BJ)": -0.16}, {"member": "hydrogenated amorphous silicon carbonitride (SiCN:H) with 39% H", "note": "Of the 6 bonds studied, the molecule splits at another bond first at 1.", "r²SCAN+rVV10": -0.36, "r²SCAN": -0.19, "rev-vdW-DF2": -0.33, "PBE0-D3(BJ)": -0.22}, {"member": "hydrogenated amorphous silicon nitride (SiN:H) with 20% H", "note": "Of the 6 bonds studied, the molecule falls apart with no barrier once it's put there at 1. The lowest start with no barrier lies about 0.7 eV under the free gas, in r²SCAN+rVV10."}, {"member": "silicon-rich hydrogenated amorphous silicon nitride (SiN:H) with 13% H", "note": "Of the 7 bonds studied, the molecule splits at another bond first at 1. M and X stay bonded.", "r²SCAN+rVV10": -0.37, "r²SCAN": -0.19, "rev-vdW-DF2": -0.33, "PBE0-D3(BJ)": -0.24}], "agreement": {"margin": 0.1, "all methods": {"on_each_member's_sign": {"agree": 5, "disagree": 0, "too_close_to_tell": 3}, "on_each_pair's_order": {"agree": 16, "disagree": 0, "too_close_to_tell": 12}}, "r²SCAN against r²SCAN+rVV10": {"on_each_member's_sign": {"agree": 5, "disagree": 0, "too_close_to_tell": 3}, "on_each_pair's_order": {"agree": 17, "disagree": 0, "too_close_to_tell": 11}, "mean_difference": 0.173, "mean_absolute_difference_as_percent_of_the_mean_size": 52.9, "mean_absolute_difference_in_changes_between_members_as_percent_of_their_mean_size": 11.0}, "rev-vdW-DF2 against r²SCAN+rVV10": {"on_each_member's_sign": {"agree": 6, "disagree": 0, "too_close_to_tell": 2}, "on_each_pair's_order": {"agree": 16, "disagree": 0, "too_close_to_tell": 12}, "mean_difference": 0.0762, "mean_absolute_difference_as_percent_of_the_mean_size": 23.4, "mean_absolute_difference_in_changes_between_members_as_percent_of_their_mean_size": 19.8}, "PBE0-D3(BJ) against r²SCAN+rVV10": {"on_each_member's_sign": {"agree": 6, "disagree": 0, "too_close_to_tell": 2}, "on_each_pair's_order": {"agree": 17, "disagree": 0, "too_close_to_tell": 11}, "mean_difference": 0.139, "mean_absolute_difference_as_percent_of_the_mean_size": 42.5, "mean_absolute_difference_in_changes_between_members_as_percent_of_their_mean_size": 9.5}}}, {"quantity": "the barrier at the bond with the lowest top, in eV", "methods_and_checks": ["Plane-wave PAW DFT in VASP 6.6.1, at Γ, in periodic amorphous cells with no surface, which a learned potential quenched or annealed and DFT relaxed. The learned potential PET-MAD searched the bonds, and r²SCAN+rVV10 repeated a few. The other methods are single points at its structures. A molecule H–Y splits across a bond M–X, to give M–Y and X–H. It reacts, with no second one to help it, and energies have no zero-point term. A top is a path's highest saddle, and its barrier counts from the lowest minimum found before it, inside the film. A lowest value is among the few bonds that DFT repeated, and a typical one is a mean over about three near the potential's median. Energies over the free gas include the strain of making room in a cell of fixed volume, which a surface would spare, and which can outweigh the bonds' own energies in a dense film or for a large molecule. At a metal, Y usually ends among several cations, of which M is only one and needn't be the nearest, so a film's different bonds can give much the same products. In a silicate X may have no second Si, so that the reaction there cuts no bridge between two Si. These reactions missed our thin check against measurements: the lowest energies of reaction were about 1.1 eV (530%) too low, the measured ones lay between our lowest and typical ones, and one of three orders was wrong. In small molecules all four functionals put such tops about 0.2 eV (15%) under CCSD(T)'s, so their agreement doesn't bound the error. A typical value is also unsure by about 0.2 eV (11 to 27%), from the choice of bonds. In films with a metal, a harder search moved values by up to 0.4 eV (about half their size), and a large molecule's typical ones by far more."], "members": [{"member": "amorphous Hf₂Si₂O₅N₂", "note": "Of the 5 bonds studied, the molecule splits at another bond first at 3 and falls apart with no barrier once it's put there at 1. By the potential, the molecule splits at another bond first at 4 of 24 random bonds, so it may have easier ways to react."}, {"member": "amorphous SiBCN with 8% H", "note": "Of the 6 bonds studied, the molecule falls apart with no barrier once it's put there at 1. M and X stay bonded.", "r²SCAN+rVV10": 0.17, "r²SCAN": 0.17, "rev-vdW-DF2": 0.16, "PBE0-D3(BJ)": 0.21}, {"member": "amorphous SiOCN with 11% H", "note": "Of the 6 bonds studied, the molecule splits at another bond first at 1.", "r²SCAN+rVV10": 0.68, "r²SCAN": 0.71, "rev-vdW-DF2": 0.66, "PBE0-D3(BJ)": 0.79}, {"member": "amorphous Si₂N₂O", "note": "Of the 7 bonds studied, the molecule splits at another bond first at 2. By the potential, the molecule splits at another bond first at 8 of 24 random bonds, so it may have easier ways to react. M and X stay bonded.", "r²SCAN+rVV10": 0.39, "r²SCAN": 0.38, "rev-vdW-DF2": 0.38, "PBE0-D3(BJ)": 0.39}, {"member": "amorphous Si₃N₄", "note": "Of the 7 bonds studied, the molecule splits at another bond first at 5. By the potential, the molecule splits at another bond first at 12 of 24 random bonds, so it may have easier ways to react. M and X stay bonded.", "r²SCAN+rVV10": 0.3, "r²SCAN": 0.3, "rev-vdW-DF2": 0.28, "PBE0-D3(BJ)": 0.31}, {"member": "amorphous Si₄O₅N₂", "note": "M and X stay bonded.", "r²SCAN+rVV10": 0.25, "r²SCAN": 0.24, "rev-vdW-DF2": 0.24, "PBE0-D3(BJ)": 0.31}, {"member": "hydrogenated amorphous silicon carbonitride (SiCN:H) with 21% H", "r²SCAN+rVV10": 0.26, "r²SCAN": 0.26, "rev-vdW-DF2": 0.23, "PBE0-D3(BJ)": 0.27}, {"member": "hydrogenated amorphous silicon carbonitride (SiCN:H) with 39% H", "note": "Of the 6 bonds studied, the molecule splits at another bond first at 1.", "r²SCAN+rVV10": 0.41, "r²SCAN": 0.42, "rev-vdW-DF2": 0.36, "PBE0-D3(BJ)": 0.45}, {"member": "hydrogenated amorphous silicon nitride (SiN:H) with 20% H", "note": "Of the 6 bonds studied, the molecule falls apart with no barrier once it's put there at 1."}, {"member": "silicon-rich hydrogenated amorphous silicon nitride (SiN:H) with 13% H", "note": "Of the 7 bonds studied, the molecule splits at another bond first at 1. M and X stay bonded.", "r²SCAN+rVV10": 0.43, "r²SCAN": 0.43, "rev-vdW-DF2": 0.41, "PBE0-D3(BJ)": 0.45}], "agreement": {"margin": 0.1, "all methods": {"on_each_member's_sign": {"agree": 8, "disagree": 0}, "on_each_pair's_order": {"agree": 16, "disagree": 0, "too_close_to_tell": 12}}, "r²SCAN against r²SCAN+rVV10": {"on_each_member's_sign": {"agree": 8, "disagree": 0}, "on_each_pair's_order": {"agree": 19, "disagree": 0, "too_close_to_tell": 9}, "mean_difference": 0.0025, "mean_absolute_difference_as_percent_of_the_mean_size": 2.1, "mean_absolute_difference_in_changes_between_members_as_percent_of_their_mean_size": 7.6}, "rev-vdW-DF2 against r²SCAN+rVV10": {"on_each_member's_sign": {"agree": 8, "disagree": 0}, "on_each_pair's_order": {"agree": 18, "disagree": 0, "too_close_to_tell": 10}, "mean_difference": -0.0213, "mean_absolute_difference_as_percent_of_the_mean_size": 5.9, "mean_absolute_difference_in_changes_between_members_as_percent_of_their_mean_size": 8.2}, "PBE0-D3(BJ) against r²SCAN+rVV10": {"on_each_member's_sign": {"agree": 8, "disagree": 0}, "on_each_pair's_order": {"agree": 17, "disagree": 0, "too_close_to_tell": 11}, "mean_difference": 0.0363, "mean_absolute_difference_as_percent_of_the_mean_size": 10.0, "mean_absolute_difference_in_changes_between_members_as_percent_of_their_mean_size": 22.6}}}, {"quantity": "the lowest energy of reaction, in eV", "methods_and_checks": ["Plane-wave PAW DFT in VASP 6.6.1, at Γ, in periodic amorphous cells with no surface, which a learned potential quenched or annealed and DFT relaxed. The learned potential PET-MAD searched the bonds, and r²SCAN+rVV10 repeated a few. The other methods are single points at its structures. A molecule H–Y splits across a bond M–X, to give M–Y and X–H. It reacts, with no second one to help it, and energies have no zero-point term. A top is a path's highest saddle, and its barrier counts from the lowest minimum found before it, inside the film. A lowest value is among the few bonds that DFT repeated, and a typical one is a mean over about three near the potential's median. Energies over the free gas include the strain of making room in a cell of fixed volume, which a surface would spare, and which can outweigh the bonds' own energies in a dense film or for a large molecule. At a metal, Y usually ends among several cations, of which M is only one and needn't be the nearest, so a film's different bonds can give much the same products. In a silicate X may have no second Si, so that the reaction there cuts no bridge between two Si. These reactions missed our thin check against measurements: the lowest energies of reaction were about 1.1 eV (530%) too low, the measured ones lay between our lowest and typical ones, and one of three orders was wrong. In small molecules all four functionals put such tops about 0.2 eV (15%) under CCSD(T)'s, so their agreement doesn't bound the error. A typical value is also unsure by about 0.2 eV (11 to 27%), from the choice of bonds. In films with a metal, a harder search moved values by up to 0.4 eV (about half their size), and a large molecule's typical ones by far more."], "members": [{"member": "amorphous Hf₂Si₂O₅N₂", "r²SCAN+rVV10": -2.62, "r²SCAN": -2.45, "rev-vdW-DF2": -2.24, "PBE0-D3(BJ)": -2.47}, {"member": "amorphous SiBCN with 8% H", "r²SCAN+rVV10": -3.05, "r²SCAN": -2.9, "rev-vdW-DF2": -2.66, "PBE0-D3(BJ)": -2.98}, {"member": "amorphous SiOCN with 11% H", "r²SCAN+rVV10": -1.75, "r²SCAN": -1.61, "rev-vdW-DF2": -1.43, "PBE0-D3(BJ)": -1.58}, {"member": "amorphous Si₂N₂O", "note": "M and X stay bonded.", "r²SCAN+rVV10": -1.53, "r²SCAN": -1.34, "rev-vdW-DF2": -1.26, "PBE0-D3(BJ)": -1.4}, {"member": "amorphous Si₃N₄", "note": "M and X stay bonded.", "r²SCAN+rVV10": -2.05, "r²SCAN": -1.86, "rev-vdW-DF2": -1.76, "PBE0-D3(BJ)": -1.94}, {"member": "amorphous Si₄O₅N₂", "r²SCAN+rVV10": -2.89, "r²SCAN": -2.79, "rev-vdW-DF2": -2.33, "PBE0-D3(BJ)": -2.84}, {"member": "hydrogenated amorphous silicon carbonitride (SiCN:H) with 21% H", "r²SCAN+rVV10": -2.2, "r²SCAN": -2.04, "rev-vdW-DF2": -1.95, "PBE0-D3(BJ)": -2.07}, {"member": "hydrogenated amorphous silicon carbonitride (SiCN:H) with 39% H", "r²SCAN+rVV10": -2.25, "r²SCAN": -2.14, "rev-vdW-DF2": -1.91, "PBE0-D3(BJ)": -2.08}, {"member": "hydrogenated amorphous silicon nitride (SiN:H) with 20% H", "r²SCAN+rVV10": -1.94, "r²SCAN": -1.78, "rev-vdW-DF2": -1.42, "PBE0-D3(BJ)": -1.92}, {"member": "silicon-rich hydrogenated amorphous silicon nitride (SiN:H) with 13% H", "r²SCAN+rVV10": -1.91, "r²SCAN": -1.75, "rev-vdW-DF2": -1.53, "PBE0-D3(BJ)": -1.83}], "agreement": {"margin": 0.1, "all methods": {"on_each_member's_sign": {"agree": 10, "disagree": 0}, "on_each_pair's_order": {"agree": 39, "disagree": 0, "too_close_to_tell": 6}}, "r²SCAN against r²SCAN+rVV10": {"on_each_member's_sign": {"agree": 10, "disagree": 0}, "on_each_pair's_order": {"agree": 42, "disagree": 0, "too_close_to_tell": 3}, "mean_difference": 0.153, "mean_absolute_difference_as_percent_of_the_mean_size": 6.9, "mean_absolute_difference_in_changes_between_members_as_percent_of_their_mean_size": 5.9}, "rev-vdW-DF2 against r²SCAN+rVV10": {"on_each_member's_sign": {"agree": 10, "disagree": 0}, "on_each_pair's_order": {"agree": 40, "disagree": 0, "too_close_to_tell": 5}, "mean_difference": 0.37, "mean_absolute_difference_as_percent_of_the_mean_size": 16.7, "mean_absolute_difference_in_changes_between_members_as_percent_of_their_mean_size": 20.0}, "PBE0-D3(BJ) against r²SCAN+rVV10": {"on_each_member's_sign": {"agree": 10, "disagree": 0}, "on_each_pair's_order": {"agree": 42, "disagree": 0, "too_close_to_tell": 3}, "mean_difference": 0.108, "mean_absolute_difference_as_percent_of_the_mean_size": 4.9, "mean_absolute_difference_in_changes_between_members_as_percent_of_their_mean_size": 10.5}}}, {"quantity": "a typical top over the free gas, in eV", "methods_and_checks": ["Plane-wave PAW DFT in VASP 6.6.1, at Γ, in periodic amorphous cells with no surface, which a learned potential quenched or annealed and DFT relaxed. The learned potential PET-MAD searched the bonds, and r²SCAN+rVV10 repeated a few. The other methods are single points at its structures. A molecule H–Y splits across a bond M–X, to give M–Y and X–H. It reacts, with no second one to help it, and energies have no zero-point term. A top is a path's highest saddle, and its barrier counts from the lowest minimum found before it, inside the film. A lowest value is among the few bonds that DFT repeated, and a typical one is a mean over about three near the potential's median. Energies over the free gas include the strain of making room in a cell of fixed volume, which a surface would spare, and which can outweigh the bonds' own energies in a dense film or for a large molecule. At a metal, Y usually ends among several cations, of which M is only one and needn't be the nearest, so a film's different bonds can give much the same products. In a silicate X may have no second Si, so that the reaction there cuts no bridge between two Si. These reactions missed our thin check against measurements: the lowest energies of reaction were about 1.1 eV (530%) too low, the measured ones lay between our lowest and typical ones, and one of three orders was wrong. In small molecules all four functionals put such tops about 0.2 eV (15%) under CCSD(T)'s, so their agreement doesn't bound the error. A typical value is also unsure by about 0.2 eV (11 to 27%), from the choice of bonds. In films with a metal, a harder search moved values by up to 0.4 eV (about half their size), and a large molecule's typical ones by far more."], "members": [{"member": "amorphous Hf₂Si₂O₅N₂", "note": "Of the 2 typical bonds studied, the molecule splits at another bond first at 1."}, {"member": "amorphous SiBCN with 8% H", "note": "It's over 2 bonds. The potential found a path of this reaction's own at only 7 of 24 random bonds. Of the 3 typical bonds studied, the molecule falls apart with no barrier once it's put there at 1. M and X stay bonded at 1 of them.", "r²SCAN+rVV10": 0.82, "r²SCAN": 1.0, "rev-vdW-DF2": 0.87, "PBE0-D3(BJ)": 0.93}, {"member": "amorphous SiOCN with 11% H", "note": "It's over 2 bonds. Of the 3 typical bonds studied, the molecule splits at another bond first at 1. M and X stay bonded at 2 of them.", "r²SCAN+rVV10": 1.09, "r²SCAN": 1.29, "rev-vdW-DF2": 1.05, "PBE0-D3(BJ)": 1.3}, {"member": "amorphous Si₂N₂O", "note": "It's over 3 bonds. The potential found a path of this reaction's own at only 14 of 24 random bonds. M and X stay bonded at 1 of them.", "r²SCAN+rVV10": 1.39, "r²SCAN": 1.59, "rev-vdW-DF2": 1.46, "PBE0-D3(BJ)": 1.53}, {"member": "amorphous Si₃N₄", "note": "Of the 3 typical bonds studied, the molecule splits at another bond first at 3."}, {"member": "amorphous Si₄O₅N₂", "note": "It's over 3 bonds. M and X stay bonded at 3 of them. A doubt at one of them: The path's own end is only 0.05 eV under its top, so the way on to the products' lowest form may pass higher.", "r²SCAN+rVV10": 0.87, "r²SCAN": 1.04, "rev-vdW-DF2": 0.95, "PBE0-D3(BJ)": 1.02}, {"member": "hydrogenated amorphous silicon carbonitride (SiCN:H) with 21% H", "note": "It's over 2 bonds. The potential found a path of this reaction's own at only 12 of 24 random bonds. M and X stay bonded at 2 of them. A doubt at one of them: The path's own end is only 0.14 eV under its top, so the way on to the products' lowest form may pass higher.", "r²SCAN+rVV10": 0.91, "r²SCAN": 1.1, "rev-vdW-DF2": 0.94, "PBE0-D3(BJ)": 1.04}, {"member": "hydrogenated amorphous silicon carbonitride (SiCN:H) with 39% H", "note": "It's over 3 bonds. M and X stay bonded at 1 of them. A doubt at one of them: The path's own end is only 0.13 eV under its top, so the way on to the products' lowest form may pass higher. A doubt at one of them: The path's stretches weren't all joined by saddles' own descents, so it may have a further hump.", "r²SCAN+rVV10": 0.77, "r²SCAN": 0.92, "rev-vdW-DF2": 0.78, "PBE0-D3(BJ)": 0.89}, {"member": "hydrogenated amorphous silicon nitride (SiN:H) with 20% H", "note": "It's over 3 bonds. The potential found a path of this reaction's own at only 10 of 24 random bonds. M and X stay bonded at 3 of them. A doubt at one of them: The path's own end is only 0.20 eV under its top, so the way on to the products' lowest form may pass higher. A doubt at one of them: The path's stretches weren't all joined by saddles' own descents, so it may have a further hump.", "r²SCAN+rVV10": 0.71, "r²SCAN": 0.9, "rev-vdW-DF2": 0.81, "PBE0-D3(BJ)": 0.85}, {"member": "silicon-rich hydrogenated amorphous silicon nitride (SiN:H) with 13% H", "note": "It's over 3 bonds. The potential found a path of this reaction's own at only 13 of 24 random bonds. M and X stay bonded at 3 of them. A doubt at one of them: The path's own end is only 0.17 eV under its top, so the way on to the products' lowest form may pass higher.", "r²SCAN+rVV10": 0.86, "r²SCAN": 1.04, "rev-vdW-DF2": 0.9, "PBE0-D3(BJ)": 0.99}], "agreement": {"margin": 0.1, "all methods": {"on_each_member's_sign": {"agree": 8, "disagree": 0}, "on_each_pair's_order": {"agree": 15, "disagree": 0, "too_close_to_tell": 13}}, "r²SCAN against r²SCAN+rVV10": {"on_each_member's_sign": {"agree": 8, "disagree": 0}, "on_each_pair's_order": {"agree": 17, "disagree": 0, "too_close_to_tell": 11}, "mean_difference": 0.183, "mean_absolute_difference_as_percent_of_the_mean_size": 19.7, "mean_absolute_difference_in_changes_between_members_as_percent_of_their_mean_size": 8.1}, "rev-vdW-DF2 against r²SCAN+rVV10": {"on_each_member's_sign": {"agree": 8, "disagree": 0}, "on_each_pair's_order": {"agree": 15, "disagree": 0, "too_close_to_tell": 13}, "mean_difference": 0.0425, "mean_absolute_difference_as_percent_of_the_mean_size": 5.7, "mean_absolute_difference_in_changes_between_members_as_percent_of_their_mean_size": 22.0}, "PBE0-D3(BJ) against r²SCAN+rVV10": {"on_each_member's_sign": {"agree": 8, "disagree": 0}, "on_each_pair's_order": {"agree": 17, "disagree": 0, "too_close_to_tell": 11}, "mean_difference": 0.141, "mean_absolute_difference_as_percent_of_the_mean_size": 15.2, "mean_absolute_difference_in_changes_between_members_as_percent_of_their_mean_size": 13.4}}}, {"quantity": "a typical barrier, in eV", "methods_and_checks": ["Plane-wave PAW DFT in VASP 6.6.1, at Γ, in periodic amorphous cells with no surface, which a learned potential quenched or annealed and DFT relaxed. The learned potential PET-MAD searched the bonds, and r²SCAN+rVV10 repeated a few. The other methods are single points at its structures. A molecule H–Y splits across a bond M–X, to give M–Y and X–H. It reacts, with no second one to help it, and energies have no zero-point term. A top is a path's highest saddle, and its barrier counts from the lowest minimum found before it, inside the film. A lowest value is among the few bonds that DFT repeated, and a typical one is a mean over about three near the potential's median. Energies over the free gas include the strain of making room in a cell of fixed volume, which a surface would spare, and which can outweigh the bonds' own energies in a dense film or for a large molecule. At a metal, Y usually ends among several cations, of which M is only one and needn't be the nearest, so a film's different bonds can give much the same products. In a silicate X may have no second Si, so that the reaction there cuts no bridge between two Si. These reactions missed our thin check against measurements: the lowest energies of reaction were about 1.1 eV (530%) too low, the measured ones lay between our lowest and typical ones, and one of three orders was wrong. In small molecules all four functionals put such tops about 0.2 eV (15%) under CCSD(T)'s, so their agreement doesn't bound the error. A typical value is also unsure by about 0.2 eV (11 to 27%), from the choice of bonds. In films with a metal, a harder search moved values by up to 0.4 eV (about half their size), and a large molecule's typical ones by far more."], "members": [{"member": "amorphous Hf₂Si₂O₅N₂", "note": "Of the 2 typical bonds studied, the molecule splits at another bond first at 1."}, {"member": "amorphous SiBCN with 8% H", "note": "It's over 2 bonds. The potential found a path of this reaction's own at only 7 of 24 random bonds. Of the 3 typical bonds studied, the molecule falls apart with no barrier once it's put there at 1. M and X stay bonded at 1 of them.", "r²SCAN+rVV10": 1.03, "r²SCAN": 1.03, "rev-vdW-DF2": 0.98, "PBE0-D3(BJ)": 1.04}, {"member": "amorphous SiOCN with 11% H", "note": "It's over 2 bonds. Of the 3 typical bonds studied, the molecule splits at another bond first at 1. M and X stay bonded at 2 of them.", "r²SCAN+rVV10": 1.65, "r²SCAN": 1.67, "rev-vdW-DF2": 1.5, "PBE0-D3(BJ)": 1.72}, {"member": "amorphous Si₂N₂O", "note": "It's over 3 bonds. The potential found a path of this reaction's own at only 14 of 24 random bonds. M and X stay bonded at 1 of them.", "r²SCAN+rVV10": 1.89, "r²SCAN": 1.89, "rev-vdW-DF2": 1.86, "PBE0-D3(BJ)": 1.88}, {"member": "amorphous Si₃N₄", "note": "Of the 3 typical bonds studied, the molecule splits at another bond first at 3."}, {"member": "amorphous Si₄O₅N₂", "note": "It's over 3 bonds. M and X stay bonded at 3 of them. A doubt at one of them: The path's own end is only 0.05 eV under its top, so the way on to the products' lowest form may pass higher.", "r²SCAN+rVV10": 1.39, "r²SCAN": 1.39, "rev-vdW-DF2": 1.36, "PBE0-D3(BJ)": 1.42}, {"member": "hydrogenated amorphous silicon carbonitride (SiCN:H) with 21% H", "note": "It's over 2 bonds. The potential found a path of this reaction's own at only 12 of 24 random bonds. M and X stay bonded at 2 of them. A doubt at one of them: The path's own end is only 0.14 eV under its top, so the way on to the products' lowest form may pass higher.", "r²SCAN+rVV10": 1.66, "r²SCAN": 1.66, "rev-vdW-DF2": 1.61, "PBE0-D3(BJ)": 1.67}, {"member": "hydrogenated amorphous silicon carbonitride (SiCN:H) with 39% H", "note": "It's over 3 bonds. M and X stay bonded at 1 of them. A doubt at one of them: The path's own end is only 0.13 eV under its top, so the way on to the products' lowest form may pass higher. A doubt at one of them: The path's stretches weren't all joined by saddles' own descents, so it may have a further hump.", "r²SCAN+rVV10": 1.3, "r²SCAN": 1.31, "rev-vdW-DF2": 1.25, "PBE0-D3(BJ)": 1.33}, {"member": "hydrogenated amorphous silicon nitride (SiN:H) with 20% H", "note": "It's over 3 bonds. The potential found a path of this reaction's own at only 10 of 24 random bonds. M and X stay bonded at 3 of them. A doubt at one of them: The path's own end is only 0.20 eV under its top, so the way on to the products' lowest form may pass higher. A doubt at one of them: The path's stretches weren't all joined by saddles' own descents, so it may have a further hump.", "r²SCAN+rVV10": 1.1, "r²SCAN": 1.11, "rev-vdW-DF2": 1.07, "PBE0-D3(BJ)": 1.13}, {"member": "silicon-rich hydrogenated amorphous silicon nitride (SiN:H) with 13% H", "note": "It's over 3 bonds. The potential found a path of this reaction's own at only 13 of 24 random bonds. M and X stay bonded at 3 of them. A doubt at one of them: The path's own end is only 0.17 eV under its top, so the way on to the products' lowest form may pass higher.", "r²SCAN+rVV10": 1.28, "r²SCAN": 1.29, "rev-vdW-DF2": 1.25, "PBE0-D3(BJ)": 1.32}], "agreement": {"margin": 0.1, "all methods": {"on_each_member's_sign": {"agree": 8, "disagree": 0}, "on_each_pair's_order": {"agree": 23, "disagree": 0, "too_close_to_tell": 5}}, "r²SCAN against r²SCAN+rVV10": {"on_each_member's_sign": {"agree": 8, "disagree": 0}, "on_each_pair's_order": {"agree": 23, "disagree": 0, "too_close_to_tell": 5}, "mean_difference": 0.00625, "mean_absolute_difference_as_percent_of_the_mean_size": 0.4, "mean_absolute_difference_in_changes_between_members_as_percent_of_their_mean_size": 2.3}, "rev-vdW-DF2 against r²SCAN+rVV10": {"on_each_member's_sign": {"agree": 8, "disagree": 0}, "on_each_pair's_order": {"agree": 24, "disagree": 0, "too_close_to_tell": 4}, "mean_difference": -0.0525, "mean_absolute_difference_as_percent_of_the_mean_size": 3.7, "mean_absolute_difference_in_changes_between_members_as_percent_of_their_mean_size": 10.2}, "PBE0-D3(BJ) against r²SCAN+rVV10": {"on_each_member's_sign": {"agree": 8, "disagree": 0}, "on_each_pair's_order": {"agree": 23, "disagree": 0, "too_close_to_tell": 5}, "mean_difference": 0.0262, "mean_absolute_difference_as_percent_of_the_mean_size": 2.0, "mean_absolute_difference_in_changes_between_members_as_percent_of_their_mean_size": 7.7}}}, {"quantity": "a typical energy of reaction, in eV", "methods_and_checks": ["Plane-wave PAW DFT in VASP 6.6.1, at Γ, in periodic amorphous cells with no surface, which a learned potential quenched or annealed and DFT relaxed. The learned potential PET-MAD searched the bonds, and r²SCAN+rVV10 repeated a few. The other methods are single points at its structures. A molecule H–Y splits across a bond M–X, to give M–Y and X–H. It reacts, with no second one to help it, and energies have no zero-point term. A top is a path's highest saddle, and its barrier counts from the lowest minimum found before it, inside the film. A lowest value is among the few bonds that DFT repeated, and a typical one is a mean over about three near the potential's median. Energies over the free gas include the strain of making room in a cell of fixed volume, which a surface would spare, and which can outweigh the bonds' own energies in a dense film or for a large molecule. At a metal, Y usually ends among several cations, of which M is only one and needn't be the nearest, so a film's different bonds can give much the same products. In a silicate X may have no second Si, so that the reaction there cuts no bridge between two Si. These reactions missed our thin check against measurements: the lowest energies of reaction were about 1.1 eV (530%) too low, the measured ones lay between our lowest and typical ones, and one of three orders was wrong. In small molecules all four functionals put such tops about 0.2 eV (15%) under CCSD(T)'s, so their agreement doesn't bound the error. A typical value is also unsure by about 0.2 eV (11 to 27%), from the choice of bonds. In films with a metal, a harder search moved values by up to 0.4 eV (about half their size), and a large molecule's typical ones by far more."], "members": [{"member": "amorphous Hf₂Si₂O₅N₂", "note": "It's over 2 bonds. The potential found a path of this reaction's own at only 10 of 24 random bonds. M and X stay bonded at 1 of them.", "r²SCAN+rVV10": -0.49, "r²SCAN": -0.3, "rev-vdW-DF2": -0.28, "PBE0-D3(BJ)": -0.36}, {"member": "amorphous SiBCN with 8% H", "note": "It's over 3 bonds. The potential found a path of this reaction's own at only 7 of 24 random bonds. M and X stay bonded at 2 of them.", "r²SCAN+rVV10": -0.24, "r²SCAN": -0.07, "rev-vdW-DF2": -0.09, "PBE0-D3(BJ)": -0.2}, {"member": "amorphous SiOCN with 11% H", "note": "It's over 3 bonds. M and X stay bonded at 3 of them.", "r²SCAN+rVV10": 0.41, "r²SCAN": 0.6, "rev-vdW-DF2": 0.47, "PBE0-D3(BJ)": 0.6}, {"member": "amorphous Si₂N₂O", "note": "It's over 3 bonds. The potential found a path of this reaction's own at only 14 of 24 random bonds. M and X stay bonded at 1 of them.", "r²SCAN+rVV10": 0.18, "r²SCAN": 0.36, "rev-vdW-DF2": 0.4, "PBE0-D3(BJ)": 0.28}, {"member": "amorphous Si₃N₄", "note": "It's over 3 bonds. The potential found a path of this reaction's own at only 4 of 24 random bonds. M and X stay bonded at 3 of them.", "r²SCAN+rVV10": 0.01, "r²SCAN": 0.22, "rev-vdW-DF2": 0.17, "PBE0-D3(BJ)": 0.09}, {"member": "amorphous Si₄O₅N₂", "note": "It's over 3 bonds. M and X stay bonded at 3 of them.", "r²SCAN+rVV10": 0.09, "r²SCAN": 0.25, "rev-vdW-DF2": 0.22, "PBE0-D3(BJ)": 0.21}, {"member": "hydrogenated amorphous silicon carbonitride (SiCN:H) with 21% H", "note": "It's over 2 bonds. The potential found a path of this reaction's own at only 12 of 24 random bonds. M and X stay bonded at 2 of them.", "r²SCAN+rVV10": 0.24, "r²SCAN": 0.42, "rev-vdW-DF2": 0.34, "PBE0-D3(BJ)": 0.33}, {"member": "hydrogenated amorphous silicon carbonitride (SiCN:H) with 39% H", "note": "It's over 3 bonds. M and X stay bonded at 1 of them.", "r²SCAN+rVV10": -0.28, "r²SCAN": -0.14, "rev-vdW-DF2": -0.13, "PBE0-D3(BJ)": -0.11}, {"member": "hydrogenated amorphous silicon nitride (SiN:H) with 20% H", "note": "It's over 3 bonds. The potential found a path of this reaction's own at only 10 of 24 random bonds. M and X stay bonded at 3 of them.", "r²SCAN+rVV10": 0.33, "r²SCAN": 0.51, "rev-vdW-DF2": 0.48, "PBE0-D3(BJ)": 0.44}, {"member": "silicon-rich hydrogenated amorphous silicon nitride (SiN:H) with 13% H", "note": "It's over 3 bonds. The potential found a path of this reaction's own at only 13 of 24 random bonds. M and X stay bonded at 3 of them.", "r²SCAN+rVV10": 0.54, "r²SCAN": 0.72, "rev-vdW-DF2": 0.64, "PBE0-D3(BJ)": 0.65}], "agreement": {"margin": 0.1, "all methods": {"on_each_member's_sign": {"agree": 7, "disagree": 0, "too_close_to_tell": 3}, "on_each_pair's_order": {"agree": 36, "disagree": 0, "too_close_to_tell": 9}}, "r²SCAN against r²SCAN+rVV10": {"on_each_member's_sign": {"agree": 7, "disagree": 0, "too_close_to_tell": 3}, "on_each_pair's_order": {"agree": 39, "disagree": 0, "too_close_to_tell": 6}, "mean_difference": 0.178, "mean_absolute_difference_as_percent_of_the_mean_size": 63.3, "mean_absolute_difference_in_changes_between_members_as_percent_of_their_mean_size": 5.3}, "rev-vdW-DF2 against r²SCAN+rVV10": {"on_each_member's_sign": {"agree": 7, "disagree": 0, "too_close_to_tell": 3}, "on_each_pair's_order": {"agree": 37, "disagree": 0, "too_close_to_tell": 8}, "mean_difference": 0.143, "mean_absolute_difference_as_percent_of_the_mean_size": 50.9, "mean_absolute_difference_in_changes_between_members_as_percent_of_their_mean_size": 14.5}, "PBE0-D3(BJ) against r²SCAN+rVV10": {"on_each_member's_sign": {"agree": 8, "disagree": 0, "too_close_to_tell": 2}, "on_each_pair's_order": {"agree": 38, "disagree": 0, "too_close_to_tell": 7}, "mean_difference": 0.114, "mean_absolute_difference_as_percent_of_the_mean_size": 40.6, "mean_absolute_difference_in_changes_between_members_as_percent_of_their_mean_size": 12.6}}}]}